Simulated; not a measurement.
{"material": "amorphous Sn₇₁Mg₂₂Ga₇ oxide", "family": "amorphous oxide semiconductors", "design": {"base": "Sn", "second": "Mg", "second_percent": 22, "third": "Ga", "third_percent": 7, "fourth": null, "fourth_percent": 0}, "nominal_atomic_percent": {"Ga": 2.55, "Mg": 8.01, "O": 63.57, "Sn": 25.87}, "method": "One cell of this glass, which learned potentials quenched from the melt and DFT then relaxed. One cell's values scatter about the glass's. Springs kept the hot anions from pairing. So fast a quench leaves more disorder than a real glass has, and the composition may really crystallise or unmix. VASP then calculated the cells in r²SCAN+rVV10 at one k-point, without spin. A cell counts as relaxed if no force is over 0.15 eV/Å. A learned potential proposes how the ions follow a strain or a field, and directions in which it slides are pinned. That can leave one cell's modulus a fifth too high. The moduli are Voigt's averages, an upper bound. Neighbours are counted within 1.32 times the cation's usual distance to its three nearest anions, and their means are over the cations. The mean bond length averages each kind of bond's median. The formation energy is from the elements' crystals and molecules, whose runs had their own cutoff and k-meshes, with no correction. The electrons' responses are plain r²SCAN's. ε∞ is from our DFT code, by perturbation theory on a 3×3×3 mesh, with the cells as VASP had relaxed them. The ions' part of κ is VASP's, with Born charges from a finite field at one k-point. The spectrum is VASP's, of independent electrons on a 3×3×3 mesh, with the empty bands raised by HSE06's shift. Tauc's line is fitted where α is 30,000 to 200,000 per cm, and no gap is given where it ends well below the cells' lowest transitions. The index is at 633 nm, from our DFT code's ε∞, with that spectrum's dispersion.", "check_against_measurements": {"summary": "Against measurements on dense films and bulk glasses of oxides and oxynitrides, this method's mean error, and its root-mean-square error in a change, were: density 1% low and 5% (45 cases); Young's modulus 18% low and 21% (29 cases); index 1% high and 3% (34 cases); dielectric constant κ 3% low and 37% (76 cases); Tauc gap 13% low and 23% (31 cases, and 1 with no value). Over amorphous materials of all sorts, they were 1% high and 2% for 50 bond lengths, and 1% high and 13% for 53 coordination numbers. No formation energy or thermal conductivity was compared. Those cases had ε∞ from VASP's finite field at one k-point, so the index and κ with our DFT code's ε∞ haven't been compared with measurements.", "properties": {"density": {"bar": "met", "least_change_taken_as_resolved": "12%"}, "Young's modulus": {"bar": "missed, with an error in a change of 21% (23% among films), against a bar of 11% and 64% for predicting no change", "least_change_taken_as_resolved": "26%"}, "refractive index": {"bar": "missed, with an error in a change of 4.1% among films, against a bar of 3.5% and 19% for predicting no change", "least_change_taken_as_resolved": "7%"}, "dielectric constant κ": {"bar": "missed, with an error in a change of 37% (45% among films), against a bar of 15% and 90% for predicting no change", "least_change_taken_as_resolved": "57%"}, "mean bond length": {"bar": "missed, with an error in a change of 2.7% among films, against a bar of 2% and 22% for predicting no change", "least_change_taken_as_resolved": "4%"}, "mean coordination number": {"bar": "missed, with an error in a change of 13% (15% among films), against a bar of 10% and 69% for predicting no change", "least_change_taken_as_resolved": "17%"}}}, "atoms_in_the_cell": {"Ga": 2, "Mg": 8, "O": 63, "Sn": 26}, "density_g_per_cm3": 5.893, "youngs_modulus_gpa": 133.768, "mean_coordination": 5.639, "mean_bond_length_angstrom": 2.046, "formation_energy_ev_per_atom": -1.943, "static_dielectric_constant": 14.79, "refractive_index": 2.041, "bulk_modulus_gpa": 122.02, "shear_modulus_gpa": 50.774, "electronic_dielectric_constant": 3.983, "hse06_gap_between_levels_at_gamma_ev": 2.437, "failures": [], "structure_from_the_learned_potential": {"cubic_cell_side_angstrom": 10.777, "positions_angstrom": {"Ga": [[6.435, 2.316, 7.09], [6.614, 0.125, 2.099]], "Mg": [[3.636, 10.491, 1.945], [1.766, 7.358, 2.606], [9.376, 8.737, 2.894], [5.51, 5.292, 9.757], [7.128, 7.82, 1.318], [9.725, 8.18, 6.155], [2.36, 6.753, 8.177], [8.306, 2.94, 2.062]], "O": [[2.463, 9.68, 3.398], [7.491, 1.414, 3.015], [3.591, 1.477, 9.658], [1.123, 0.279, 8.862], [4.203, 4.836, 3.978], [7.892, 4.692, 5.198], [9.46, 2.597, 4.045], [8.73, 1.974, 0.385], [0.01, 4.253, 6.87], [2.967, 8.167, 6.908], [5.691, 6.526, 0.568], [0.867, 6.455, 0.959], [3.923, 4.079, 9.889], [2.029, 8.306, 9.982], [4.241, 6.949, 8.98], [1.505, 7.375, 4.532], [1.802, 10.754, 0.755], [0.43, 8.762, 2.103], [2.863, 5.479, 6.675], [0.557, 6.877, 7.093], [6.495, 3.577, 10.19], [9.943, 9.901, 10.695], [1.881, 3.955, 4.657], [6.26, 7.21, 3.111], [4.793, 3.905, 1.633], [9.755, 7.119, 9.668], [9.329, 9.178, 7.881], [2.819, 2.672, 7.148], [9.55, 4.382, 9.723], [1.793, 4.03, 1.927], [7.5, 9.377, 2.594], [1.358, 5.164, 9.24], [9.649, 1.432, 8.849], [6.879, 6.155, 8.717], [5.142, 10.569, 3.151], [7.272, 4.694, 2.493], [8.778, 7.436, 4.411], [6.117, 0.729, 0.398], [3.854, 1.629, 1.618], [0.373, 9.664, 6.096], [3.521, 6.857, 1.94], [3.083, 0.074, 5.918], [8.776, 6.579, 7.191], [0.987, 2.755, 10.308], [5.507, 3.95, 6.894], [4.302, 2.373, 4.589], [8.079, 9.672, 5.428], [1.795, 1.694, 3.507], [7.97, 3.458, 7.504], [9.894, 4.232, 1.879], [4.363, 9.936, 8.551], [8.95, 7.154, 1.71], [10.407, 5.058, 4.281], [6.631, 9.049, 7.918], [6.528, 1.214, 5.667], [10.669, 1.544, 1.838], [9.433, 1.366, 6.234], [4.268, 9.481, 0.343], [7.21, 8.861, 10.396], [6.702, 1.336, 8.633], [5.204, 9.258, 5.448], [6.022, 6.994, 6.074], [10.03, 10.411, 3.714]], "Sn": [[0.104, 8.178, 0.203], [1.182, 5.661, 5.546], [3.709, 3.892, 5.83], [2.167, 9.179, 5.386], [2.445, 3.146, 8.971], [4.753, 0.442, 4.98], [8.199, 2.779, 9.48], [0.904, 0.007, 2.659], [4.882, 8.299, 7.286], [0.46, 4.596, 0.355], [0.436, 3.208, 3.197], [10.59, 1.029, 10.655], [10.36, 0.047, 7.556], [5.326, 5.613, 2.468], [8.065, 7.895, 8.8], [7.029, 5.449, 6.836], [4.892, 2.507, 0.124], [9.325, 3.443, 5.851], [8.519, 0.632, 4.553], [2.766, 10.35, 9.77], [10.285, 5.635, 8.313], [8.804, 5.767, 3.175], [3.904, 7.522, 0.123], [3.384, 3.094, 2.897], [6.124, 10.334, 9.507], [6.835, 8.379, 4.573]]}}, "structure_relaxed_by_dft": {"cubic_cell_side_angstrom": 10.766, "positions_angstrom": {"Ga": [[6.416, 2.314, 7.089], [6.609, 0.132, 2.088]], "Mg": [[3.636, 10.467, 1.94], [1.749, 7.297, 2.606], [9.371, 8.737, 2.888], [5.497, 5.29, 9.739], [7.11, 7.818, 1.313], [9.699, 8.18, 6.141], [2.352, 6.759, 8.171], [8.285, 2.944, 2.069]], "O": [[2.473, 9.702, 3.412], [7.481, 1.421, 3.021], [3.587, 1.475, 9.641], [1.126, 0.27, 8.844], [4.196, 4.84, 3.976], [7.921, 4.683, 5.197], [9.465, 2.602, 4.052], [8.705, 1.962, 0.399], [0.006, 4.255, 6.852], [2.96, 8.167, 6.902], [5.68, 6.516, 0.562], [0.852, 6.43, 0.968], [3.901, 4.084, 9.897], [2.016, 8.287, 9.977], [4.236, 6.94, 8.963], [1.522, 7.38, 4.531], [1.797, 10.746, 0.754], [0.448, 8.747, 2.118], [2.87, 5.489, 6.671], [0.557, 6.877, 7.087], [6.472, 3.567, 10.155], [9.931, 9.892, 10.707], [1.875, 3.954, 4.665], [6.213, 7.231, 3.086], [4.81, 3.879, 1.646], [9.746, 7.11, 9.659], [9.317, 9.163, 7.883], [2.838, 2.671, 7.136], [9.536, 4.376, 9.713], [1.802, 4.024, 1.917], [7.5, 9.372, 2.6], [1.356, 5.161, 9.227], [9.644, 1.433, 8.845], [6.87, 6.151, 8.705], [5.137, 10.552, 3.147], [7.265, 4.708, 2.499], [8.758, 7.425, 4.394], [6.1, 0.729, 0.389], [3.841, 1.616, 1.613], [0.367, 9.66, 6.093], [3.5, 6.82, 1.926], [3.083, 0.087, 5.931], [8.771, 6.572, 7.176], [0.988, 2.744, 10.291], [5.501, 3.954, 6.88], [4.312, 2.372, 4.584], [8.08, 9.649, 5.429], [1.792, 1.705, 3.514], [7.959, 3.456, 7.505], [9.875, 4.222, 1.865], [4.361, 9.921, 8.542], [8.949, 7.168, 1.69], [10.442, 5.099, 4.22], [6.626, 9.031, 7.91], [6.532, 1.207, 5.659], [10.664, 1.558, 1.839], [9.421, 1.35, 6.236], [4.267, 9.458, 0.343], [7.209, 8.859, 10.395], [6.708, 1.315, 8.618], [5.203, 9.251, 5.447], [6.021, 6.981, 6.056], [10.015, 10.407, 3.708]], "Sn": [[0.089, 8.157, 0.222], [1.185, 5.67, 5.54], [3.706, 3.904, 5.813], [2.163, 9.184, 5.383], [2.443, 3.144, 8.954], [4.747, 0.439, 4.975], [8.189, 2.77, 9.479], [0.906, 0.017, 2.663], [4.877, 8.282, 7.274], [0.458, 4.577, 0.348], [0.439, 3.221, 3.194], [10.58, 1.025, 10.654], [10.345, 0.038, 7.559], [5.312, 5.606, 2.462], [8.055, 7.881, 8.799], [7.032, 5.441, 6.823], [4.879, 2.504, 0.123], [9.312, 3.405, 5.872], [8.503, 0.624, 4.552], [2.761, 10.334, 9.758], [10.275, 5.633, 8.304], [8.818, 5.766, 3.154], [3.887, 7.504, 0.118], [3.382, 3.079, 2.896], [6.118, 10.319, 9.493], [6.823, 8.369, 4.559]]}}, "run_times": ["r²SCAN response to a field in our DFT code, 4 runs (99 to 101 atoms): 26 to 29 s each on one H100."]}